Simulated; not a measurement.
{"formula": "Y12Rh6In", "space_group": "Im-3", "property": "plasma frequency and Fermi velocity", "method": {"name": "r²SCAN", "program": "The DFT code and BoltzTraP2 26.3.1", "known_error": "In our tests on 28 metals, its plasma frequencies missed the measured ones by 13% in the median and were mostly too high, most of all in the magnets Fe and FeSn, at 1.7 and 2.6 times the measured."}, "notes": ["BoltzTraP2 interpolated the bands from 176 irreducible k-points. The sums over the Fermi surface are at 300 K, without spin–orbit coupling. The plasma frequency is Drude's, unscreened. All electrons are taken to have one mean free path λ, which isn't calculated. Correlations that make electrons heavier are left out."], "values": {"plasma_frequency_eV": 1.45, "rms_fermi_velocity_1e5_m_per_s": 1.68, "resistivity_times_mean_free_path_1e-16_ohm_m2": 43.0}, "structure": {"cell": {"a": 9.897}, "sites": [["Y", "24g", 0, 0.1923, 0.3007], ["Rh", "12e", 0.1261, 0, 0.5], ["In", "2a", 0, 0, 0]], "relaxed_in": "r²SCAN", "starting_structure": "a calculated one from the Alexandria database"}, "ground_state": {"method": "r²SCAN", "program": "dft", "energy_above_hull_meV_per_atom": 69, "magnetic_order": "none"}, "notes_on_the_results": {"notes": ["On their own k-mesh, these sums have 0.72 states per eV and atom at the Fermi level."]}, "run_times": {"this_property": ["r²SCAN single point with band energies, 7 runs (19 atoms, 5×5×5 k-mesh): from 12 s (bands at 35 k-points) to 72 s (bands at 320 k-points) on 16 vCPUs, summing to 4.0 min.", "BoltzTraP2, band interpolation and Boltzmann transport, 4 runs (19 atoms, 11 bands): from 4 s (18 irreducible k-points) to 6 s (176 irreducible k-points) on 4 vCPUs (AMD EPYC), summing to 18 s.", "Together these used 66 vCPU-minutes."]}}